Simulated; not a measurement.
{"formula": "CaCe(CO3)2F", "space_group": "C2/c", "property": "magnetic ground state among collinear orders", "method": {"name": "r²SCAN+U (U = 1 eV on Ce)", "program": "dft", "known_error": "On oxides and halides of Ce and uranium we have tested it on only two measured magnets, which are too few to give its error."}, "notes": ["The moments are spins alone, and a site's is that within a sphere whose radius is about 0.4 of its atom's shortest bond.", "A label such as Ce1 counts that element's sites, in the structure's order.", "The electrons with a U may settle in several states, and this is the lowest that a search found in this cell. The moment on Ce is the spin alone, without the orbital moment, which opposes the spin and is usually larger.", "In our tests on UO₂, CeO₂ and CeF₃, the gap in r²SCAN+U was about 1 to 3 eV too narrow (against the measured gaps in Chen and Kaltsoyannis, J. Phys. Chem. C 126, 11426, 2022; Lukens et al., Chemical Science, 2023; and Itoh et al., Journal of Luminescence, 2009)."], "caution": "Some of these results are doubtful; see the notes after them.", "values": {"magnetic_order": "ferromagnetic", "kind_of_order_is_decided_in_this_method": false, "net_moment_μB_per_formula_unit": 1.0, "magnetisation_T": 0.087, "site_moments_μB": {"Ce1": 0.95, "Ce2": 0.95}, "list_of_orders": [{"order": "spins opposed in half of the Ce1–Ce2 pairs at 4.05 Å and none at 9.10 Å", "energy_meV_per_magnetic_atom": 0.0}, {"order": "spins opposed in none of the Ce1–Ce2 pairs at 4.05 Å and all at 9.10 Å", "energy_meV_per_magnetic_atom": 0.0}, {"order": "parallel spins", "energy_meV_per_magnetic_atom": 0}, {"order": "spins opposed in 1/4 of the Ce1–Ce2 pairs at 4.05 Å and 3/4 at 9.10 Å", "energy_meV_per_magnetic_atom": 0.0}, {"order": "spins opposed in all of the Ce1–Ce2 pairs at 4.05 Å and none at 9.10 Å", "energy_meV_per_magnetic_atom": 0.1}]}, "structure": {"cell": {"a": 12.341, "b": 7.113, "c": 18.692, "beta": 102.83}, "sites": [["Ca", "4c", 0.25, 0.25, 0], ["Ca", "8f", 0.0929, 0.2523, 0.4996], ["Ce", "4e", 0, 0.2438, 0.25], ["Ce", "8f", 0.1699, 0.2436, 0.7494], ["C", "8f", 0.0272, 0.1055, 0.886], ["C", "8f", 0.1003, 0.4027, 0.1134], ["C", "8f", 0.2068, 0.4601, 0.3815], ["O", "8f", 0.0101, 0.3219, 0.1204], ["O", "8f", 0.0565, 0.0546, 0.8271], ["O", "8f", 0.0621, 0.2023, 0.6188], ["O", "8f", 0.0846, 0.0623, 0.9502], ["O", "8f", 0.1154, 0.4285, 0.0479], ["O", "8f", 0.1722, 0.455, 0.1705], ["O", "8f", 0.1873, 0.3634, 0.322], ["O", "8f", 0.2005, 0.36, 0.878], ["O", "8f", 0.2328, 0.382, 0.4447], ["F", "4e", 0, 0.586, 0.25], ["F", "8f", 0.1574, 0.0856, 0.2222]], "relaxed_in": "r²SCAN+U (U = 1 eV on Ce)", "starting_structure": "a measured one from the Crystallography Open Database"}, "ground_state": {"method": "r²SCAN+U", "program": "dft", "energy_above_hull_meV_per_atom": 0}, "notes_on_the_results": {"notes": ["By their coarse meshes of k-points, the list's energies can be several meV off.", "The lowest orders that were compared lie within 1 meV per magnetic atom of each other, so in this method the crystal would order only below about 10 K, if at all, unless other pairs of spins couple more strongly.", "The magnetic order is undecided, since the lowest states are too close to rank with confidence. One of them has opposed spins and no net moment, and the values are for another.", "This is the lowest state found from 19 collinear starts. The list's distances and energies, per Ce, are from rougher runs with fewer k-points, on the structure relaxed from parallel spins. The list leaves out further states, from 0.0 up."]}}